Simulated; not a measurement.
{"material": "amorphous Ta₀.₆Al₀.₄O₁.₈N₀.₂ on GaN", "family": "amorphous insulators on GaN and silicon carbide", "design": {"channel": "GaN", "host": "Ta", "guest": "Al", "share": 0.4, "nitrogen": 0.1}, "what": "one cell of amorphous Ta₀.₆Al₀.₄O₁.₈N₀.₂", "formula": "Al14Ta21N7O63", "method": "Quenched from the melt with the learned potential PET-MAD, which also gave the vibrations, and relaxed with its cell in r²SCAN (our DFT code). The gap with vibrations is from one snapshot, so its difference from the gap at rest is noisy. A gap is at Γ. It passes over one filled level for every 20 anions, and up to as many empty ones that are spread over fewer than ten atoms. The optical permittivity is from r²SCAN in VASP.", "check_against_measurements": {"summary": "Barriers for holes were compared with 18 photoemission values from three groups, mostly of simple oxides on GaN. A change of insulator within one group's values was 0.63 eV off, against 1.03 eV for predicting no change, but among the metal oxides alone it was hardly better than predicting no change. Barriers for electrons failed the same check (1.6 eV off, no better than no change), and oxynitrides, the interface's own dipole and the other properties are unchecked.", "properties": {"barrier for holes": {"bar": "missed, with an error in a change of 0.63 eV, where 0.5 was allowed and predicting no change gives 1.03", "least_change_taken_as_resolved": "0.65 eV"}}, "failed": {"barrier for electrons": "an error in a change of 1.63 eV, against a bar of 0.50 and 1.60 for predicting no change"}}, "known_limit": "Against 12 measured cases on GaN and SiC, ten of this method's conduction edges were within about 0.8 eV, as often high as low. MgO's was about 3 eV too low, and that of an oxide of Al and Ti 1.5 eV too high. So a change in the barrier for electrons between insulators was no better than predicting none.", "caveats": ["By our own rule, a cell is partly crystallised if its cations' strongest Bragg peak is over half a perfect crystal's. Glassy ones have 0.15 to 0.4 of it, and some lie between.", "The hybrid's gaps of these glasses can miss those of real films by about 2 eV either way. Silica's is 9.9 eV against a measured 8.9 (Afanas'ev and Stesmans, 2000), and MgO's barriers on GaN are 2.3 eV for holes and 0.1 for electrons, against a measured 1.2 and 2.8 (Supardan and colleagues, 2019)."], "quench_ps": 14.4, "partly_crystallised": false, "density_g_cm3": 5.506, "optical_permittivity_zz": 3.415, "gap_ev": {"r2scan": 3.84, "hse06": 4.749, "dielectric_dependent_pbe0": 5.866, "dielectric_dependent_pbe0_with_vibrations": 5.739}, "cations": {"Al": {"anions_around": 4.286, "median_bond_angstrom": 1.789}, "Ta": {"anions_around": 5.286, "median_bond_angstrom": 1.942}}, "largest_force_left_ev_angstrom": 0.045, "structure_from_learned_potential": {"lattice_angstrom": [[11.707, 0.0, 0.0], [0.0, 11.707, 0.0], [0.0, 0.0, 11.707]], "sites_fractional": [["Ta", 0.0298, 0.2617, 0.8201], ["O", 0.2285, 0.7757, 0.3747], ["Ta", 0.9052, 0.8773, 0.9134], ["Ta", 0.4909, 0.6627, 0.5839], ["Al", 0.2909, 0.7925, 0.7482], ["O", 0.3233, 0.5468, 0.0734], ["O", 0.8547, 0.7598, 0.2505], ["Ta", 0.9011, 0.556, 0.9469], ["Ta", 0.9076, 0.7068, 0.3974], ["O", 0.2762, 0.4792, 0.8518], ["Ta", 0.3517, 0.596, 0.928], ["O", 0.3613, 0.6432, 0.4979], ["N", 0.4486, 0.4796, 0.6344], ["O", 0.5703, 0.0306, 0.4638], ["O", 0.542, 0.9453, 0.8728], ["O", 0.239, 0.6877, 0.8406], ["O", 0.6702, 0.8523, 0.6973], ["Al", 0.5703, 0.2402, 0.9235], ["O", 0.2497, 0.3471, 0.5412], ["N", 0.4908, 0.2122, 0.5939], ["O", 0.873, 0.0714, 0.2783], ["Ta", 0.5421, 0.4555, 0.7654], ["O", 0.78, 0.3814, 0.1872], ["Al", 0.1487, 0.5395, 0.7969], ["Al", 0.6682, 0.4323, 0.0964], ["O", 0.2965, 0.3329, 0.1724], ["Ta", 0.1437, 0.4662, 0.5234], ["O", 0.2747, 0.1233, 0.0893], ["O", 0.4426, 0.1226, 0.2932], ["O", 0.5616, 0.7905, 0.506], ["O", 0.7127, 0.2345, 0.5157], ["O", 0.4123, 0.7527, 0.9726], ["O", 0.8499, 0.1841, 0.1049], ["O", 0.5858, 0.5556, 0.4465], ["Al", 0.7103, 0.5598, 0.5283], ["N", 0.6365, 0.6035, 0.6663], ["O", 0.6412, 0.7386, 0.8947], ["Ta", 0.8819, 0.2792, 0.5145], ["Al", 0.9036, 0.0062, 0.4092], ["O", 0.4667, 0.9463, 0.1013], ["O", 0.0627, 0.3733, 0.1838], ["O", 0.504, 0.5568, 0.8879], ["Al", 0.8042, 0.2181, 0.2473], ["Al", 0.827, 0.2701, 0.9854], ["O", 0.8835, 0.3053, 0.3476], ["Ta", 0.1412, 0.9875, 0.7158], ["O", 0.1157, 0.1466, 0.743], ["N", 0.6747, 0.3586, 0.7291], ["Al", 0.9449, 0.0692, 0.1436], ["O", 0.7244, 0.5578, 0.0338], ["O", 0.9527, 0.9562, 0.0481], ["O", 0.0356, 0.7055, 0.5062], ["O", 0.8662, 0.7331, 0.9935], ["Ta", 0.1298, 0.8322, 0.4862], ["Ta", 0.6371, 0.2107, 0.6638], ["O", 0.9117, 0.5664, 0.1279], ["O", 0.0735, 0.14, 0.1747], ["N", 0.9378, 0.556, 0.3552], ["O", 0.0466, 0.587, 0.9001], ["O", 0.805, 0.4477, 0.556], ["Ta", 0.1629, 0.2556, 0.1147], ["O", 0.6616, 0.6189, 0.2404], ["O", 0.5089, 0.1819, 0.0454], ["O", 0.1863, 0.5335, 0.3873], ["Ta", 0.7594, 0.6912, 0.1374], ["Al", 0.8141, 0.4276, 0.7075], ["N", 0.8208, 0.5544, 0.8019], ["O", 0.0718, 0.4042, 0.7713], ["O", 0.1567, 0.5621, 0.6464], ["O", 0.6637, 0.1983, 0.2892], ["O", 0.1198, 0.2644, 0.9606], ["Ta", 0.929, 0.448, 0.2368], ["O", 0.8993, 0.2973, 0.684], ["Al", 0.3807, 0.4552, 0.1755], ["Al", 0.2934, 0.6367, 0.3688], ["O", 0.0202, 0.3706, 0.5069], ["Al", 0.5495, 0.5383, 0.303], ["N", 0.4779, 0.3377, 0.3982], ["Ta", 0.5401, 0.8406, 0.9883], ["O", 0.6819, 0.3203, 0.9898], ["O", 0.6915, 0.0488, 0.6534], ["O", 0.278, 0.9433, 0.7809], ["Ta", 0.7299, 0.7025, 0.7708], ["O", 0.4804, 0.3294, 0.8458], ["O", 0.7867, 0.6849, 0.4947], ["Ta", 0.6551, 0.9192, 0.5412], ["O", 0.3981, 0.5652, 0.2851], ["O", 0.8978, 0.1919, 0.8799], ["O", 0.6301, 0.1445, 0.8245], ["O", 0.923, 0.1273, 0.5004], ["O", 0.5364, 0.4428, 0.1736], ["O", 0.7894, 0.9208, 0.4612], ["O", 0.4242, 0.7424, 0.7039], ["Al", 0.6638, 0.9901, 0.7952], ["O", 0.1239, 0.9907, 0.5539], ["O", 0.6613, 0.8122, 0.1005], ["Ta", 0.5532, 0.1877, 0.3995], ["O", 0.9985, 0.8859, 0.3964], ["O", 0.1866, 0.8122, 0.6403], ["O", 0.8704, 0.784, 0.776], ["Ta", 0.4203, 0.0936, 0.1369], ["O", 0.7782, 0.9634, 0.8898], ["O", 0.0318, 0.9303, 0.8151], ["Ta", 0.4123, 0.3475, 0.5439], ["O", 0.9097, 0.3949, 0.9643]]}, "structure_after_r2scan": {"lattice_angstrom": [[11.989, 0.184, 0.207], [0.184, 11.367, -0.238], [0.207, -0.238, 11.704]], "sites_fractional": [["Ta", 0.0266, 0.2695, 0.8239], ["O", 0.2329, 0.7713, 0.3757], ["Ta", 0.8982, 0.8741, 0.9094], ["Ta", 0.4913, 0.668, 0.5845], ["Al", 0.2819, 0.7935, 0.749], ["O", 0.3245, 0.5489, 0.0817], ["O", 0.829, 0.7617, 0.2572], ["Ta", 0.8954, 0.5577, 0.9478], ["Ta", 0.8954, 0.7276, 0.402], ["O", 0.2682, 0.4822, 0.8629], ["Ta", 0.3417, 0.6038, 0.9364], ["O", 0.3682, 0.6417, 0.4996], ["N", 0.4496, 0.4831, 0.6419], ["O", 0.6019, 0.0256, 0.4585], ["O", 0.5456, 0.9517, 0.8863], ["O", 0.2298, 0.6929, 0.8443], ["O", 0.6689, 0.8505, 0.7021], ["Al", 0.573, 0.2446, 0.9232], ["O", 0.2679, 0.3438, 0.5278], ["N", 0.5016, 0.2117, 0.5811], ["O", 0.8799, 0.0695, 0.2717], ["Ta", 0.544, 0.4642, 0.7666], ["O", 0.7833, 0.377, 0.1867], ["Al", 0.1481, 0.5473, 0.8012], ["Al", 0.6705, 0.4288, 0.1028], ["O", 0.3074, 0.3177, 0.1676], ["Ta", 0.1529, 0.4599, 0.5266], ["O", 0.27, 0.1143, 0.0865], ["O", 0.447, 0.1345, 0.3019], ["O", 0.5569, 0.801, 0.5153], ["O", 0.7283, 0.2309, 0.5143], ["O", 0.3967, 0.7682, 0.9785], ["O", 0.8605, 0.1799, 0.0981], ["O", 0.59, 0.5653, 0.4523], ["Al", 0.7121, 0.5685, 0.5289], ["N", 0.6341, 0.6049, 0.6716], ["O", 0.6318, 0.7396, 0.9015], ["Ta", 0.8923, 0.2838, 0.5105], ["Al", 0.9146, 0.005, 0.3985], ["O", 0.4637, 0.9654, 0.1126], ["O", 0.0683, 0.3832, 0.1857], ["O", 0.4908, 0.569, 0.8903], ["Al", 0.8111, 0.2198, 0.2414], ["Al", 0.8303, 0.2622, 0.9799], ["O", 0.8877, 0.3086, 0.3433], ["Ta", 0.131, 0.9858, 0.7133], ["O", 0.1131, 0.1516, 0.7395], ["N", 0.6736, 0.3572, 0.7239], ["Al", 0.9537, 0.0641, 0.1371], ["O", 0.7215, 0.5506, 0.0303], ["O", 0.9597, 0.9448, 0.0421], ["O", 0.0189, 0.7134, 0.5109], ["O", 0.8461, 0.7328, 0.994], ["Ta", 0.1248, 0.8262, 0.4845], ["Ta", 0.6433, 0.2068, 0.6539], ["O", 0.9009, 0.5653, 0.1264], ["O", 0.0736, 0.1415, 0.1713], ["N", 0.9231, 0.5678, 0.3551], ["O", 0.0353, 0.5975, 0.8991], ["O", 0.8072, 0.4535, 0.5536], ["Ta", 0.1627, 0.254, 0.1113], ["O", 0.6586, 0.5853, 0.242], ["O", 0.501, 0.1906, 0.0395], ["O", 0.1887, 0.5345, 0.3949], ["Ta", 0.7406, 0.682, 0.1466], ["Al", 0.8083, 0.4277, 0.7043], ["N", 0.8137, 0.5511, 0.8066], ["O", 0.0754, 0.4091, 0.7701], ["O", 0.1628, 0.5637, 0.6493], ["O", 0.6742, 0.1889, 0.2804], ["O", 0.1172, 0.2633, 0.9613], ["Ta", 0.9265, 0.451, 0.2383], ["O", 0.9033, 0.303, 0.68], ["Al", 0.386, 0.4474, 0.1699], ["Al", 0.2991, 0.6302, 0.3736], ["O", 0.0297, 0.3694, 0.5018], ["Al", 0.547, 0.5017, 0.3179], ["N", 0.5117, 0.3536, 0.3989], ["Ta", 0.5268, 0.8461, 0.9984], ["O", 0.6878, 0.3117, 0.9904], ["O", 0.7054, 0.0409, 0.6514], ["O", 0.2618, 0.9468, 0.7838], ["Ta", 0.7249, 0.7005, 0.7784], ["O", 0.4878, 0.3398, 0.8503], ["O", 0.7736, 0.7065, 0.5068], ["Ta", 0.6748, 0.9075, 0.5407], ["O", 0.4018, 0.5478, 0.2914], ["O", 0.8995, 0.1833, 0.8674], ["O", 0.6255, 0.1453, 0.8152], ["O", 0.9365, 0.1282, 0.49], ["O", 0.5351, 0.4227, 0.1669], ["O", 0.8123, 0.9126, 0.4574], ["O", 0.4173, 0.7458, 0.7093], ["Al", 0.6634, 0.9889, 0.7983], ["O", 0.1079, 0.9865, 0.5506], ["O", 0.6317, 0.7961, 0.1161], ["Ta", 0.5667, 0.1811, 0.3926], ["O", 0.0065, 0.8781, 0.376], ["O", 0.1872, 0.8101, 0.6353], ["O", 0.8647, 0.7782, 0.7728], ["Ta", 0.4118, 0.1186, 0.1411], ["O", 0.7743, 0.9676, 0.8949], ["O", 0.019, 0.9299, 0.8063], ["Ta", 0.4265, 0.3534, 0.5393], ["O", 0.9142, 0.3876, 0.9536]]}, "run_times": ["r²SCAN and HSE06 on the channel's crystal in our DFT code (4 atoms): 11 s on 16 vCPUs (Intel Xeon).", "melt, quench and vibrations of the glass with PET-MAD, 6 runs (105 atoms): 2,579 to 3,092 s each on 4 vCPUs (AMD EPYC).", "r²SCAN relaxation of the glass in our DFT code, 6 runs (105 atoms): 155 to 717 s each on 16 vCPUs (AMD EPYC, Intel Xeon).", "levels of the glass in our DFT code, once with HSE06 and twice with dielectric-dependent PBE0, 6 runs (105 atoms): 257 to 639 s each on 16 vCPUs (AMD EPYC, Intel Xeon).", "melt and quench of the insulator on the channel with PET-MAD, 10 runs (291 atoms): 627 to 2,263 s each on 16 vCPUs (AMD EPYC, Intel Xeon).", "r²SCAN relaxation of the stack in our DFT code, 10 runs (381 atoms): 380 to 1,365 s each on 16 vCPUs (AMD EPYC, Intel Xeon)."]}